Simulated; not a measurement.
{"material": "amorphous Sn₆₆Hf₁₈In₁₆ oxide", "family": "amorphous oxide semiconductors", "design": {"base": "Sn", "second": "Hf", "second_percent": 18, "third": "In", "third_percent": 16, "fourth": null, "fourth_percent": 0}, "nominal_atomic_percent": {"Hf": 6.16, "In": 5.48, "O": 65.75, "Sn": 22.6}, "method": "One cell of this glass, which learned potentials quenched from the melt and DFT then relaxed. One cell's values scatter about the glass's. Springs kept the hot anions from pairing. So fast a quench leaves more disorder than a real glass has, and the composition may really crystallise or unmix. VASP then calculated the cells in r²SCAN+rVV10 at one k-point, without spin. A cell counts as relaxed if no force is over 0.15 eV/Å. A learned potential proposes how the ions follow a strain or a field, and directions in which it slides are pinned. That can leave one cell's modulus a fifth too high. The moduli are Voigt's averages, an upper bound. Neighbours are counted within 1.32 times the cation's usual distance to its three nearest anions, and their means are over the cations. The mean bond length averages each kind of bond's median. The formation energy is from the elements' crystals and molecules, whose runs had their own cutoff and k-meshes, with no correction. The electrons' responses are plain r²SCAN's. ε∞ is from our DFT code, by perturbation theory on a 3×3×3 mesh, with the cells as VASP had relaxed them. The ions' part of κ is VASP's, with Born charges from a finite field at one k-point. The spectrum is VASP's, of independent electrons on a 3×3×3 mesh, with the empty bands raised by HSE06's shift. Tauc's line is fitted where α is 30,000 to 200,000 per cm, and no gap is given where it ends well below the cells' lowest transitions. The index is at 633 nm, from our DFT code's ε∞, with that spectrum's dispersion.", "check_against_measurements": {"summary": "Against measurements on dense films and bulk glasses of oxides and oxynitrides, this method's mean error, and its root-mean-square error in a change, were: density 1% low and 5% (45 cases); Young's modulus 18% low and 21% (29 cases); index 1% high and 3% (34 cases); dielectric constant κ 3% low and 37% (76 cases); Tauc gap 13% low and 23% (31 cases, and 1 with no value). Over amorphous materials of all sorts, they were 1% high and 2% for 50 bond lengths, and 1% high and 13% for 53 coordination numbers. No formation energy or thermal conductivity was compared. Those cases had ε∞ from VASP's finite field at one k-point, so the index and κ with our DFT code's ε∞ haven't been compared with measurements.", "properties": {"density": {"bar": "met", "least_change_taken_as_resolved": "12%"}, "Young's modulus": {"bar": "missed, with an error in a change of 21% (23% among films), against a bar of 11% and 64% for predicting no change", "least_change_taken_as_resolved": "26%"}, "refractive index": {"bar": "missed, with an error in a change of 4.1% among films, against a bar of 3.5% and 19% for predicting no change", "least_change_taken_as_resolved": "7%"}, "dielectric constant κ": {"bar": "missed, with an error in a change of 37% (45% among films), against a bar of 15% and 90% for predicting no change", "least_change_taken_as_resolved": "57%"}, "mean bond length": {"bar": "missed, with an error in a change of 2.7% among films, against a bar of 2% and 22% for predicting no change", "least_change_taken_as_resolved": "4%"}, "mean coordination number": {"bar": "missed, with an error in a change of 13% (15% among films), against a bar of 10% and 69% for predicting no change", "least_change_taken_as_resolved": "17%"}}}, "atoms_in_the_cell": {"Hf": 6, "In": 6, "O": 67, "Sn": 23}, "density_g_per_cm3": 7.098, "youngs_modulus_gpa": 135.202, "mean_coordination": 5.914, "mean_bond_length_angstrom": 2.089, "formation_energy_ev_per_atom": -2.098, "static_dielectric_constant": 14.178, "refractive_index": 2.122, "bulk_modulus_gpa": 122.205, "shear_modulus_gpa": 51.384, "electronic_dielectric_constant": 4.307, "hse06_gap_between_levels_at_gamma_ev": 2.538, "failures": [], "structure_from_the_learned_potential": {"cubic_cell_side_angstrom": 10.936, "positions_angstrom": {"Hf": [[0.078, 3.908, 7.185], [8.417, 0.056, 2.966], [8.539, 6.167, 7.94], [0.895, 0.819, 8.248], [3.368, 1.807, 6.125], [8.904, 8.089, 4.586]], "In": [[3.56, 10.196, 9.869], [6.829, 5.701, 3.022], [5.872, 1.458, 1.307], [9.226, 3.525, 2.613], [9.749, 9.356, 9.586], [10.536, 1.326, 5.4]], "O": [[5.298, 0.08, 8.906], [9.969, 7.559, 8.557], [10.089, 0.441, 1.55], [9.87, 9.689, 3.46], [9.558, 6.786, 3.009], [7.803, 10.395, 0.985], [2.762, 8.995, 4.274], [1.735, 9.339, 10.786], [2.945, 2.019, 4.065], [1.399, 2.367, 0.99], [7.104, 4.907, 6.814], [0.165, 7.958, 4.844], [9.94, 0.936, 7.392], [1.3, 2.211, 6.591], [6.711, 7.351, 7.745], [5.335, 5.743, 1.427], [2.711, 0.25, 7.407], [9.353, 6.821, 6.226], [4.198, 10.903, 5.448], [4.739, 10.628, 0.67], [5.461, 2.561, 5.327], [4.034, 8.9, 8.206], [9.743, 4.718, 8.415], [6.517, 10.033, 6.45], [10.187, 8.267, 0.412], [4.247, 2.773, 7.933], [7.261, 7.541, 1.385], [10.69, 2.096, 3.522], [4.234, 5.93, 7.191], [6.137, 0.103, 2.939], [1.838, 5.021, 7.878], [7.189, 1.89, 7.447], [5.364, 3.22, 2.288], [3.175, 3.95, 5.659], [3.001, 4.175, 2.46], [1.773, 10.846, 2.376], [9.813, 3.205, 0.427], [1.161, 7.805, 2.508], [4.722, 2.492, 10.688], [9.267, 9.399, 6.182], [0.48, 9.727, 8.213], [8.05, 6.368, 10.031], [5.146, 5.047, 9.852], [5.088, 8.513, 2.839], [7.502, 9.372, 3.906], [5.73, 8.431, 10.301], [8.337, 1.008, 4.979], [7.993, 1.887, 2.017], [8.149, 5.022, 1.533], [0.149, 5.805, 0.212], [0.61, 2.835, 8.964], [2.108, 0.749, 9.951], [7.938, 10.013, 8.724], [0.599, 5.241, 5.615], [2.491, 6.223, 4.113], [7.194, 1.867, 10.41], [4.795, 8.184, 5.609], [0.265, 4.505, 2.748], [0.933, 10.606, 5.445], [10.387, 0.426, 10.0], [2.628, 4.453, 10.442], [3.119, 7.046, 0.98], [7.749, 4.02, 4.023], [5.128, 5.505, 4.326], [9.529, 3.235, 6.029], [1.936, 7.753, 6.785], [7.205, 6.967, 4.655]], "Sn": [[7.467, 3.117, 5.778], [3.626, 4.567, 8.623], [8.947, 1.391, 0.195], [0.974, 0.296, 0.636], [4.377, 3.662, 4.01], [6.064, 9.198, 8.296], [0.416, 6.199, 3.799], [3.318, 7.6, 2.913], [2.496, 5.84, 6.11], [1.508, 2.827, 2.926], [8.211, 0.07, 6.899], [0.638, 3.833, 10.667], [9.136, 6.618, 0.904], [10.865, 8.3, 6.89], [6.199, 6.534, 10.732], [3.145, 9.385, 6.384], [6.144, 9.336, 1.276], [1.225, 7.549, 0.495], [0.921, 9.646, 3.71], [5.815, 1.956, 8.981], [5.631, 9.793, 4.538], [4.217, 4.162, 0.806], [5.875, 6.44, 6.068]]}}, "structure_relaxed_by_dft": {"cubic_cell_side_angstrom": 10.917, "positions_angstrom": {"Hf": [[0.079, 3.903, 7.172], [8.409, 0.069, 2.976], [8.513, 6.139, 7.946], [0.901, 0.809, 8.239], [3.368, 1.808, 6.113], [8.891, 8.069, 4.589]], "In": [[3.553, 10.185, 9.846], [6.807, 5.687, 3.011], [5.853, 1.469, 1.312], [9.204, 3.522, 2.598], [9.72, 9.339, 9.588], [10.536, 1.307, 5.392]], "O": [[5.29, 0.084, 8.885], [9.947, 7.541, 8.559], [10.07, 0.434, 1.551], [9.866, 9.675, 3.466], [9.536, 6.764, 3.006], [7.8, 10.375, 0.966], [2.773, 8.957, 4.244], [1.751, 9.329, 10.814], [2.942, 2.022, 4.056], [1.397, 2.37, 0.974], [7.093, 4.893, 6.812], [0.163, 7.939, 4.836], [9.93, 0.932, 7.38], [1.3, 2.209, 6.574], [6.699, 7.331, 7.739], [5.305, 5.753, 1.423], [2.725, 0.259, 7.403], [9.337, 6.805, 6.231], [4.191, 10.892, 5.424], [4.725, 10.614, 0.676], [5.453, 2.569, 5.316], [4.019, 8.88, 8.185], [9.741, 4.704, 8.429], [6.508, 10.012, 6.429], [10.172, 8.254, 0.427], [4.231, 2.772, 7.919], [7.25, 7.531, 1.381], [10.657, 2.083, 3.518], [4.23, 5.919, 7.184], [6.145, 0.124, 2.943], [1.827, 5.025, 7.87], [7.17, 1.884, 7.434], [5.357, 3.238, 2.282], [3.166, 3.944, 5.656], [2.978, 4.17, 2.447], [1.758, 10.889, 2.407], [9.79, 3.19, 0.419], [1.166, 7.779, 2.49], [4.694, 2.489, 10.671], [9.261, 9.392, 6.179], [0.489, 9.695, 8.222], [8.039, 6.366, 10.014], [5.153, 5.039, 9.818], [5.085, 8.501, 2.821], [7.496, 9.358, 3.9], [5.715, 8.413, 10.275], [8.322, 1.005, 4.964], [7.97, 1.885, 2.014], [8.118, 5.007, 1.507], [0.144, 5.79, 0.22], [0.626, 2.824, 8.934], [2.104, 0.752, 9.938], [7.918, 9.991, 8.716], [0.595, 5.226, 5.604], [2.485, 6.194, 4.101], [7.18, 1.884, 10.386], [4.789, 8.174, 5.598], [0.263, 4.488, 2.746], [0.972, 10.564, 5.457], [10.369, 0.431, 9.977], [2.618, 4.46, 10.413], [3.12, 7.005, 0.953], [7.73, 4.02, 4.01], [5.095, 5.517, 4.31], [9.51, 3.228, 6.013], [1.933, 7.737, 6.77], [7.195, 6.947, 4.644]], "Sn": [[7.457, 3.11, 5.761], [3.617, 4.566, 8.605], [8.922, 1.376, 0.197], [0.975, 0.299, 0.641], [4.358, 3.663, 4.0], [6.048, 9.18, 8.273], [0.416, 6.181, 3.791], [3.339, 7.544, 2.896], [2.493, 5.833, 6.099], [1.497, 2.803, 2.912], [8.194, 0.073, 6.896], [0.624, 3.83, 10.632], [9.119, 6.607, 0.906], [10.846, 8.277, 6.89], [6.186, 6.522, 10.712], [3.129, 9.376, 6.362], [6.139, 9.321, 1.259], [1.228, 7.525, 0.484], [0.937, 9.621, 3.703], [5.802, 1.958, 8.967], [5.618, 9.777, 4.518], [4.192, 4.165, 0.804], [5.865, 6.429, 6.056]]}}, "run_times": ["melt and quench on the learned potential PET-MAD-S 1.6, 6 runs (99 to 102 atoms): 2,031 to 4,494 s each on 16 vCPUs (AMD EPYC, Intel Xeon).", "r²SCAN response to a field in our DFT code, 4 runs (99 to 102 atoms): 33 to 42 s each on one H100."]}